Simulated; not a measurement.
{"formula": "Na3CuO2", "space_group": "Ibam", "property": "band gap", "method": {"name": "HSE06, without phonons or spin–orbit coupling, but for the values that name the coupling", "program": "dft", "known_error": "In our tests on 80 compounds of Cu or Ag, HSE06 missed the measured gap by 0.35 eV on average, and was usually too narrow."}, "notes": ["Coordinates of k are in the reciprocal axes of the conventional cell.", "The remaining notes are on the crystal's structure and ground state.", "r²SCAN binds monovalent Cu in oxides too weakly against divalent Cu and the metal, by about 0.1 eV for each Cu atom in our test against measurement. So it makes Cu₂O unstable against CuO and Cu, though the real one is stable."], "values": {"band_gap_eV": 2.53, "gap_type": "indirect", "valence_top_at": "zone-boundary point k = (0, 1, 0)", "conduction_bottom_at": "Γ", "least_direct_gap_eV": 2.7, "least_direct_gap_at": "Γ", "band_gap_with_spin_orbit_eV": 2.52}, "structure": {"cell": {"a": 5.251, "b": 10.404, "c": 5.902}, "sites": [["Na", "4a", 0, 0, 0.25], ["Na", "8g", 0, 0.2618, 0.25], ["Cu", "4d", 0.5, 0, 0], ["O", "8j", 0.2482, 0.1257, 0]], "relaxed_in": "r²SCAN", "starting_structure": "a calculated one from the Open Quantum Materials Database"}, "ground_state": {"method": "r²SCAN", "program": "dft", "energy_above_hull_meV_per_atom": 7, "band_gap_eV": 1.56, "magnetic_order": "none"}, "notes_on_the_results": {"notes": ["The gap with spin–orbit coupling is HSE06's, less the 0.01 eV that the coupling takes from the gap in r²SCAN on this structure.", "The remaining notes are on the crystal's structure and ground state.", "The crystal lies 7 meV per atom above another structure of this formula, one from the Materials Project in space group P4_2/mnm."]}, "run_times": {"this_property": ["HSE06 single point with band energies (12 atoms, 75 k-points, bands at 2 k-points): 25 s on 16 vCPUs (Intel Xeon).", "r²SCAN+SOC single point with band energies (12 atoms, 72 k-points, with a search for the band edges over many further k-points): 9 s on 16 vCPUs (Intel Xeon).", "Together these used 9.1 vCPU-minutes.", "Of these, the runs added for a study of the band edges with spin–orbit coupling (methods run: r²SCAN+SOC) used 2.4 vCPU-minutes.", "A calculation may also rest on runs that weren't added for it."]}}